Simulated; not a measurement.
{"formula": "Ag3RhCl2F6", "space_group": "C2/m", "property": "magnetocrystalline anisotropy and orbital moments", "method": {"name": "r²SCAN with spin–orbit coupling, by second variation with a local stand-in for r²SCAN's exchange–correlation kernel in the spins' response", "program": "dft", "known_error": "On 20 ferromagnetic metals in our tests, given their measured structures and orders, it had the measured easy direction for 15 and the anisotropy constant within a factor of two for 10, but another order can reverse its sign."}, "notes": ["These values belong to the calculated collinear order, which may well not be the real one, and another order would have others.", "The finest k-mesh has 1,944 points, with 113 empty bands and a smearing of 0.1 eV.", "An element's sites are numbered as they come in the structure.", "The remaining notes are on the crystal's structure and ground state.", "Without a U, r²SCAN can turn an insulating oxide or halide with moments into a metal.", "r²SCAN can give a metal moments that are too large, or that the real one lacks, and can choose the wrong order."], "caution": "The crystal's structure or ground state is in some doubt; see the notes after the results.", "values": {"anisotropy_constant_MJ_per_m3": null}, "structure": {"cell": {"a": 12.636, "b": 6.502, "c": 4.744, "beta": 91.87}, "sites": [["Ag", "2a", 0, 0, 0], ["Ag", "4f", 0.25, 0.25, 0.5], ["Rh", "2d", 0, 0.5, 0.5], ["Cl", "4i", 0.1856, 0, 0.8405], ["F", "4i", 0.3744, 0, 0.268], ["F", "8j", 0.0687, 0.2847, 0.2909]], "relaxed_in": "r²SCAN", "starting_structure": "a calculated one from the Alexandria database"}, "ground_state": {"method": "r²SCAN", "program": "dft", "energy_above_hull_meV_per_atom": 0, "magnetic_order": "ferromagnetic"}, "notes_on_the_results": {"notes": ["None of the figures below is given as a value, since it is an oxide or a halide that comes out as a metal, which is often false and then spoils the anisotropy.", "Spin–orbit coupling is added to the collinear state by second variation. In r²SCAN the spin moments within atomic spheres are Ag1 0.10, Ag2 0.16, Rh 0.45, Cl 0.10, F1 0.08, F2 0.05 μB. The net spin moment gives μ₀M = 0.09 T.", "The easiest direction comes out as [−0.56 0 1]. Spins along b cost 0.66 meV per magnetic atom more, and along [0.26 0 1], the hardest, 3.24. The barrier between the first two is K = 0.55 MJ/m³, to within about 0.05 from the k-points and their smearing.", "Orbital moments within atomic spheres, in second variation, with the spins along [−0.56 0 1] and then along b, and positive where parallel to the atom's spin: Ag1 0.010 and 0.026; Ag2 0.020 and 0.031; Rh 0.106 and 0.038; Cl −0.003 and −0.006; F1 0.005 and 0.003; F2 0.006 and 0.004 μB.", "The remaining notes are on the crystal's structure and ground state.", "The ground state leaves out spin–orbit coupling, which is strong on Rh, and can change or remove the moments, and with them the order and any gap."]}, "run_times": {"this_property": ["r²SCAN single point with force-theorem magnetic anisotropy, 2 runs (12 atoms, 243 k-points, spin-polarised): 2.0 min and 5.8 min (1,944-point k-mesh for the non-self-consistent bands) on 16 vCPUs (Intel Xeon).", "pymatgen, Ewald sums of magnetic dipoles: 1 s on 4 vCPUs (AMD EPYC).", "Together these used 2.1 vCPU-hours."]}}